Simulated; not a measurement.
{"formula": "C18H36La2O18S6", "space_group": "P-1", "property": "surface energy and band edges", "of": {"face": "(1 0 -1)", "termination": "O (out of HOS), with O (out of HO2) at 0.23 Å, C (out of CHS) at 0.53 Å, H (out of CH2O) at 1.01 Å, 2 H (out of 3 H) at 1.17 Å, H (out of 3 H) at 1.38 Å, CHO (out of CH2O) at 1.61 Å, CH at 1.87 Å, HS (out of CHS) at 2.08 Å, HO (out of HO2) at 2.39 Å, HS (out of HOS) at 2.60 Å and 2 H at 2.84 Å beneath it as cut"}, "method": {"name": "r²SCAN+rVV10 on a slab", "program": "dft"}, "notes": ["The cut isn't flat, but goes round some atoms.", "The cut breaks 3.5 La–O (2.53 to 2.69 Å) bonds per nm², besides 1.7 H···O (1.67 Å) hydrogen bonds, for the two new faces together.", "The slab is bare and stoichiometric. A learned potential (PET-OMat) chose its cut and starting positions, from which r²SCAN+rVV10 relaxed it, with its middle held.", "The remaining notes are on the crystal's structure and ground state.", "The gap in r²SCAN+rVV10 is typically 20 to 30% too narrow, by our tests."], "caution": "Some of these results are doubtful; see the notes after them.", "values": {"surface_energy_J_per_m2": null, "ionisation_energy_eV": null, "electron_affinity_eV": null}, "structure": {"cell": {"a": 8.07, "b": 8.529, "c": 13.413, "alpha": 103.35, "beta": 94.94, "gamma": 116.42}, "sites": [["La", "2i", 0.0405, 0.2734, 0.4967], ["H", "2i", -0.013, 0.3323, 0.9765], ["H", "2i", 0.0157, 0.265, 0.7941], ["H", "2i", 0.0521, 0.2427, 0.0707], ["H", "2i", 0.1793, 0.7022, 0.8287], ["H", "2i", 0.2055, 0.3735, 0.2278], ["H", "2i", 0.2439, 0.2894, 0.7928], ["H", "2i", 0.3217, 0.5468, 0.9878], ["H", "2i", 0.286, 0.8815, 0.7722], ["H", "2i", 0.2897, 0.9092, 0.0049], ["H", "2i", 0.2894, 0.902, 0.3334], ["H", "2i", 0.3385, 0.0908, 0.5654], ["H", "2i", 0.3565, 0.1783, 0.4342], ["H", "2i", 0.3709, 0.045, 0.2686], ["H", "2i", 0.3987, 0.4408, 0.0662], ["H", "2i", 0.4123, 0.9686, 0.6086], ["H", "2i", 0.4438, 0.5396, 0.2777], ["H", "2i", 0.4779, 0.3608, 0.5259], ["H", "2i", 0.469, 0.8865, 0.0771], ["C", "2i", 0.0229, 0.0335, 0.6946], ["C", "2i", 0.099, 0.1929, 0.7942], ["C", "2i", 0.0951, 0.3009, 0.0069], ["C", "2i", 0.2447, 0.5859, 0.3583], ["C", "2i", 0.2345, 0.6154, 0.6812], ["C", "2i", 0.2862, 0.4735, 0.0464], ["C", "2i", 0.3008, 0.5219, 0.2583], ["C", "2i", 0.2886, 0.7608, 0.785], ["C", "2i", 0.4406, 0.9763, 0.0404], ["O", "2i", 0.0211, 0.1248, 0.3016], ["O", "2i", 0.0086, 0.067, 0.6073], ["O", "2i", 0.1236, 0.612, 0.6066], ["O", "2i", 0.1742, 0.6923, 0.3656], ["O", "2i", 0.2729, 0.5219, 0.4303], ["O", "2i", 0.2898, 0.498, 0.6714], ["O", "2i", 0.2995, 0.9766, 0.5837], ["O", "2i", 0.351, 0.254, 0.5008], ["O", "2i", 0.3797, 0.0293, 0.3386], ["S", "2i", 0.0893, 0.112, 0.9083], ["S", "2i", 0.2847, 0.6342, 0.1617], ["S", "2i", 0.4793, 0.1777, 0.143]], "relaxed_in": "r²SCAN+rVV10", "starting_structure": "a measured one from the Crystallography Open Database", "slab": {"atoms": 240, "thickness_A": 20.5, "surface_cell": {"a": 8.53, "b": 13.6, "gamma": 82.2}}}, "ground_state": {"method": "r²SCAN+rVV10", "program": "dft", "energy_above_hull_meV_per_atom": 95, "magnetic_order": "none"}, "notes_on_the_results": {"notes": ["More than 3.5 Å below the face, neighbouring atoms move 0.7 Å against each other as the slab relaxes, so it may no longer be a piece of this crystal. So its figures are unreliable, and none is given as a value.", "The remaining notes are on the crystal's structure and ground state.", "The crystal's relaxation moved far from the starting structure."], "on_the_method": {"known_error": "None applies, since it gives no value."}}, "run_times": {"this_property": ["The learned potential PET-OMat, first guess at the structure, which DFT may not use (80 atoms): 28 s on 4 vCPUs (Intel Xeon).", "The learned potential PET-OMat, screening and relaxations of candidate slabs, 6 runs: from 10 s (at most 128 atoms) to 40 min (at most 200 atoms, 11 faces) on 16 vCPUs (AMD EPYC), summing to 68 min.", "r²SCAN+rVV10 relaxation in a fixed cell, 8 runs (4 k-points, cell with vacuum): from 82 s (160 atoms, 12 steps) to 6.1 min (240 atoms, 24 steps) on 16 vCPUs, summing to 27 min.", "r²SCAN+rVV10 single point, 14 runs: from 11 s (80 atoms, 24 k-points) to 94 s (240 atoms, 6 k-points, cell with vacuum) on 16 vCPUs, summing to 9.8 min.", "r²SCAN+rVV10 single point with band energies, 6 runs: from 7 s (80 atoms, 12 k-points, bands at 1 k-point) to 5.5 min (240 atoms, 6 k-points, bands at 17 k-points, cell with vacuum) on 16 vCPUs, summing to 15 min.", "HSE06 single point with band energies (80 atoms, 12 k-points, bands at 1 k-point): 36 s on 32 vCPUs (AMD EPYC).", "HSE06 single point, 3 runs (160 atoms, 2 k-points, cell with vacuum): 81 to 98 s each on 16 vCPUs, summing to 4.5 min.", "Together these used 34 vCPU-hours.", "These runs were for 4 cuts of its faces together."]}}